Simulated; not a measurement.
{"formula": "FeC6O2N6H8", "space_group": "C2/m", "property": "altermagnetism and spin splitting", "method": {"name": "r²SCAN+rVV10", "program": "dft", "known_error": "Its classing of a given order agreed with a second analysis for all 137 antiferromagnets in our tests, so it is as sure as the calculated order and structure."}, "notes": ["These values belong to the calculated collinear order, which may well not be the real one, and another order would have others.", "The remaining notes are on the crystal's structure and ground state.", "Without a U, the gap in r²SCAN+rVV10 of a compound with moments on an open d shell can be several times too narrow.", "r²SCAN+rVV10 can choose the wrong magnetic order, or give one to a crystal that really has none."], "structure": {"cell": {"a": 11.922, "b": 7.385, "c": 6.346, "beta": 120}, "sites": [["Fe", "2a", 0, 0, 0], ["C", "4i", 0.2325, 0, 0.8823], ["C", "8j", 0.0831, 0.3473, 0.353], ["O", "4i", 0.1869, 0, 0.0523], ["N", "4i", 0.3758, 0, 0.5308], ["N", "8j", 0.0518, 0.2045, 0.264], ["H", "4i", 0.148, 0, 0.7003], ["H", "4i", 0.259, 0, 0.2216], ["H", "8j", 0.2097, 0.3786, 0.0936]], "relaxed_in": "r²SCAN+rVV10", "starting_structure": "a measured one from the Crystallography Open Database"}, "values": {"is_altermagnet": false, "largest_spin_moment_within_a_sphere_μB": 3.47}, "ground_state": {"method": "r²SCAN+rVV10", "program": "dft", "energy_above_hull_meV_per_atom": 306, "magnetic_order": "antiferromagnetic"}, "notes_on_the_results": {"notes": ["In the calculated order, spins are opposed in all of the Fe–Fe pairs at 6.35 Å and in half at 7.01 Å. The real crystal's pattern can be another.", "It isn't an altermagnet, since a translation takes one spin's atoms to the other's, which makes the two spins' bands the same at every k-point. None of the orders that were searched is one."]}}